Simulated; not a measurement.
{"formula": "C7H7ClO4", "space_group": "P-1", "property": "spin–orbit splittings at the band edges", "method": {"name": "r²SCAN with spin–orbit coupling", "program": "dft", "known_error": "In our tests on 11 semiconductors with no atom heavier than tellurium, r²SCAN's split-off energies were typically 5% under the measured ones (in Carrier and Wei, arXiv:cond-mat/0403409), while its gaps are usually too narrow, and its spin splittings have had only one test against measurement (Sakano et al., arXiv:1205.3005)."}, "notes": ["The bands, and so the gap, were made self-consistent with spin–orbit coupling, with no atom moved.", "The crystal has an inversion, which with time reversal keeps every level twofold, so no band's spins are split.", "Coordinates of k are in the reciprocal axes of the conventional cell.", "The remaining notes are on the crystal's structure and ground state.", "In a crystal of molecules, the gap in r²SCAN+rVV10 was typically 35 to 45% narrower than by G₀W₀ in our tests."], "structure": {"cell": {"a": 3.636, "b": 8.094, "c": 12.928, "alpha": 81.23, "beta": 87.25, "gamma": 82.6}, "sites": [["C", "2i", -0.0058, 0.2509, 0.256], ["C", "2i", 0.0437, 0.9195, 0.7076], ["C", "2i", 0.0907, 0.6817, 0.8476], ["C", "2i", 0.1328, 0.3539, 0.326], ["C", "2i", 0.159, 0.0202, 0.775], ["C", "2i", 0.2067, 0.7834, 0.9128], ["C", "2i", 0.2385, 0.9525, 0.8774], ["H", "2i", 0.0622, 0.5511, 0.8756], ["H", "2i", 0.1198, 0.1003, 0.4259], ["H", "2i", 0.1874, 0.1511, 0.7462], ["H", "2i", 0.2782, 0.5708, 0.3386], ["H", "2i", 0.2888, 0.7953, 0.4039], ["H", "2i", 0.327, 0.0317, 0.9293], ["H", "2i", 0.4304, 0.3383, 0.5337], ["O", "2i", 0.0333, 0.0102, 0.3917], ["O", "2i", 0.174, 0.5083, 0.2856], ["O", "2i", 0.2097, 0.2946, 0.4183], ["O", "2i", 0.444, 0.6889, 0.3999], ["Cl", "2i", 0.3165, 0.7004, 0.0412]], "relaxed_in": "r²SCAN+rVV10", "starting_structure": "a measured one from the Crystallography Open Database"}, "values": {"r²SCAN_gap_without_the_coupling_eV": 2.86, "r²SCAN_gap_with_the_coupling_eV": 2.86, "valence_top_at": "zone-boundary point k = (0, 0.5, 0.5)", "conduction_bottom_at": "zone-boundary point k = (0.5, 0.5, 0.5)", "valence_spin_splitting_meV": 0, "valence_spin_splitting_coefficient_α_eV_Å": 0, "conduction_spin_splitting_meV": 0, "conduction_spin_splitting_coefficient_α_eV_Å": 0}, "ground_state": {"method": "r²SCAN+rVV10", "program": "dft", "energy_above_hull_meV_per_atom": 173, "magnetic_order": "none"}, "notes_on_the_results": {"notes": ["Without the coupling, neither edge is a threefold level that lies clear of the other bands, so no split-off energy is given.", "The remaining notes are on the crystal's structure and ground state.", "Its volume ends 5% smaller than in the measured structure from which it began. The calculation leaves out thermal and zero-point expansion."]}, "run_times": {"this_property": ["r²SCAN single point, 2 runs (38 atoms): 4 s (30 k-points) and 15 s (120 k-points) on 16 vCPUs (AMD EPYC).", "r²SCAN single point with band energies, 2 runs (38 atoms, 30 k-points): 15 s (bands at 107 k-points) and 15 s (bands at 61 k-points) on 16 vCPUs (AMD EPYC).", "r²SCAN+SOC single point with band energies (38 atoms, 30 k-points, with a search for the band edges over many further k-points): 31 s on 16 vCPUs (AMD EPYC).", "Together these used 21 vCPU-minutes."]}}